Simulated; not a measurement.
{"material": "amorphous SiO₂/largely crystalline HfO₂ with an oxide layer of Nd", "family": "dipole layers between amorphous silica and largely crystalline hafnia", "design": {"dopant": "Nd", "codopant": null, "share": 50}, "added_cations_1e14_per_cm2": {"Nd": 7.26}, "method": "Learned potentials made this structure. NEP89 quenched the two films, and PET-MAD relaxed them, and then, with every mass set to 25 u, melted the middle of the stack at 5000 K, held it at 3200 K for 4.5 ps, cooled it to 1400 K in 9 ps and then to 100 K, and relaxed it. r²SCAN in our DFT code at 500 eV (PAW, Γ point, dipole correction) then relaxed it for up to 12 steps, towards 0.12 eV/Å. Atoms tagged 0 stayed where the potentials put them, and those tagged 2 moved as one body. The undoped stacks' and crystalline oxides' values were calculated beforehand in our DFT code, with the same PAW files. A threshold shift is the vacuum step of a blank, which is the same stack with a layer of HfO₂, less this stack's. The learned potential is poor for open 4f shells, so it melted La in place of Nd, and only the DFT relaxation tells the two apart. There Nd is trivalent, with its 4f electrons held in the core, so their levels are left out of the gap.", "check_against_measurements": "This method missed its check: for six elements, differences between mean shifts were 0.32 V off, where 0.25 was allowed and predicting no change gives 0.44. That supports a large change's direction, and not its size. The other quantities are unchecked. No measured shift was compared for Nd.", "limits": "There is no silicon channel, gate metal or fixed charge, and the layer was put at the interface by hand. The potentials have no explicit long-range electrostatics. PET-MAD's energies favour large dipoles more than r²SCAN's do, so it probably exaggerates differences between layers. The slab's free faces can set its gap. The melt's height is fixed by an assumed volume for each oxide, which the added thickness mostly repeats.", "note": "This is one small glass. Its step scatters from glass to glass by 0.6 to 1.2 V, depending on the layer, so only the mean of many is a prediction. A state's shares are as our DFT code divides it among the atoms, and another division would give other shares.", "caution": "Some of these results are doubtful; see the notes after them.", "zero_of_the_shifts": "The blank only adds HfO₂ to HfO₂, which should shift nothing, yet its vacuum step lies 0.26 ± 0.05 V from that of the stack with no layer, for an unknown cause. So the zero of these shifts is unsure by about that much, and those from the blank were mostly more negative than the measured ones.", "threshold_shift_of_all_cells_V": {"mean": -0.508, "standard_error": 0.069, "cells": 127, "mean_from_the_stack_with_no_layer": -0.242}, "r2SCAN": {"vacuum_step_hafnia_less_silica_eV": -0.461, "slab_gap_eV": 4.128, "highest_filled_state_shares": {"O": 0.94, "Si": 0.01, "Hf": 0.03, "Nd": 0.02}, "lowest_empty_state_shares": {"O": 0.49, "Si": 0.03, "Hf": 0.19, "Nd": 0.29}, "threshold_shift_V": -1.234, "largest_force_left_eV_per_angstrom": 0.784, "dopants": {"Nd": {"effective_coordination_number": 5.72, "oxygen_bond_angstrom": 2.418, "share_of_its_oxygens_on_Si": 0.45, "share_of_its_oxygens_on_Hf": 0.58}}, "Si_O_Si_bridges": 42, "oxygens_on_one_Si": 12, "O_O_bonds": 0}, "structure_from_the_learned_potentials": {"cell_angstrom": [10.5, 10.5, 29.0], "elements": "O O O O O Si Si O O O O O O O Si O O Si O O O Si Si Si Si O O Si O O O Si O Si O O O O O O O Si O O O Si O Si O O Si Si O O Si O Si O O Si Si O O O Si O Si O O Si O Si O O O O Hf Hf O Hf Hf O O O O O O O O Hf O O Hf Hf O Hf O Hf Hf O O O Hf O Hf Hf O Hf O Hf O O O O Hf O Hf Hf O Hf O Hf O Hf O O O O O O O O O O O O O O O Hf Hf Hf O O O O O Nd O O O Nd O O Nd Nd O Nd O Nd Nd O Nd O", "tags": "00010000110000011110000101110100111110010010011010111110110100111001111021121221221111122221212221111121122211212212122211121112221211222121211211111111111111111111", "positions_angstrom": [[8.595, 2.858, 5.003], [7.49, 2.323, 7.313], [4.572, 2.184, 7.597], [4.752, 6.844, 11.244], [8.938, 7.068, 8.254], [7.246, 3.088, 5.904], [4.482, 1.883, 6.008], [7.182, 4.684, 6.186], [10.303, 1.971, 11.65], [3.344, 1.071, 9.522], [0.291, 10.341, 7.667], [3.583, 8.041, 5.551], [9.866, 8.601, 5.961], [5.073, 6.066, 6.115], [10.054, 2.414, 5.605], [10.384, 4.421, 11.453], [3.328, 4.868, 12.441], [4.901, 1.447, 8.993], [5.924, 2.211, 9.945], [5.875, 2.416, 5.324], [7.478, 7.368, 6.153], [3.532, 6.531, 6.155], [8.811, 2.454, 8.235], [2.345, 8.605, 14.593], [6.568, 6.095, 6.69], [9.085, 3.453, 9.462], [3.207, 9.082, 10.389], [6.229, 2.906, 11.417], [2.935, 6.519, 7.676], [3.36, 4.934, 9.825], [10.207, 0.818, 5.267], [3.209, 9.513, 6.138], [5.596, 4.388, 11.198], [10.202, 8.633, 11.324], [1.009, 9.576, 11.712], [5.506, 2.082, 12.577], [8.913, 1.091, 9.128], [2.65, 5.409, 5.341], [6.499, 6.269, 8.31], [5.257, 10.338, 8.867], [4.184, 0.282, 5.763], [2.167, 3.931, 5.882], [0.883, 5.597, 9.281], [8.343, 9.506, 7.78], [10.048, 2.59, 7.215], [7.73, 6.718, 9.332], [7.85, 3.021, 11.694], [9.527, 10.202, 8.677], [8.676, 5.768, 10.242], [0.786, 3.398, 5.179], [4.264, 5.32, 11.188], [2.626, 9.561, 11.836], [9.88, 9.193, 9.849], [3.055, 8.604, 13.06], [10.287, 5.752, 10.479], [2.064, 4.099, 7.517], [3.67, 9.955, 9.126], [5.785, 9.094, 12.363], [1.741, 9.798, 5.543], [9.352, 3.142, 11.066], [8.673, 8.107, 6.985], [3.147, 9.31, 7.741], [0.2, 7.097, 11.267], [6.701, 6.651, 12.968], [6.946, 6.261, 14.538], [3.262, 2.797, 5.478], [2.335, 5.307, 8.587], [7.058, 7.688, 10.435], [8.439, 5.634, 14.79], [6.107, 7.634, 11.794], [9.102, 8.995, 12.396], [0.245, 10.005, 6.077], [3.898, 2.784, 23.93], [2.873, 10.107, 15.156], [2.104, 7.839, 18.662], [1.456, 2.783, 23.991], [8.82, 1.141, 19.868], [2.605, 4.532, 23.565], [9.106, 8.032, 21.977], [0.978, 9.708, 18.623], [0.017, 6.282, 22.467], [9.146, 9.787, 23.927], [5.048, 9.783, 20.373], [5.055, 0.836, 18.277], [1.797, 3.396, 16.76], [10.281, 2.838, 20.389], [7.777, 2.866, 19.55], [9.146, 2.786, 23.929], [6.704, 2.784, 23.984], [2.604, 1.032, 23.564], [6.385, 1.035, 22.166], [10.1, 4.391, 18.257], [7.851, 4.534, 23.558], [3.95, 4.404, 19.822], [1.456, 9.78, 23.99], [0.019, 2.784, 22.461], [9.108, 1.04, 21.973], [1.153, 2.902, 18.651], [3.749, 1.058, 19.795], [7.731, 9.821, 20.215], [0.228, 1.663, 15.357], [5.048, 2.736, 20.345], [2.605, 8.031, 23.567], [4.655, 6.325, 20.235], [0.781, 6.256, 18.387], [5.267, 6.284, 22.457], [6.381, 4.535, 22.167], [7.852, 8.033, 23.559], [6.951, 7.553, 15.536], [2.432, 1.617, 15.882], [3.858, 1.035, 21.979], [2.242, 1.048, 17.96], [6.705, 6.285, 23.982], [3.898, 9.787, 23.936], [8.76, 7.962, 19.819], [3.856, 8.038, 21.98], [3.719, 8.179, 19.85], [7.854, 1.035, 23.556], [1.133, 1.033, 22.175], [0.02, 9.782, 22.46], [4.909, 8.352, 18.25], [8.889, 4.482, 19.899], [2.553, 9.921, 19.991], [5.267, 2.784, 22.458], [5.74, 5.303, 15.168], [4.959, 4.475, 18.072], [10.261, 9.797, 20.234], [1.131, 4.535, 22.179], [1.458, 6.282, 23.997], [3.901, 6.284, 23.933], [0.092, 9.865, 16.835], [6.706, 9.785, 23.985], [2.171, 4.948, 19.008], [4.368, 2.023, 15.68], [9.102, 4.54, 21.974], [3.854, 4.538, 21.977], [9.146, 6.283, 23.938], [7.717, 0.673, 18.008], [1.133, 8.028, 22.178], [6.347, 9.804, 18.738], [5.267, 9.785, 22.461], [9.24, 0.913, 16.568], [2.242, 2.921, 14.106], [6.383, 8.035, 22.168], [10.1, 7.964, 18.355], [8.508, 10.303, 15.103], [8.329, 2.759, 16.32], [2.225, 2.753, 11.945], [2.594, 2.708, 19.986], [0.737, 8.703, 14.42], [10.249, 1.323, 18.434], [5.001, 0.178, 13.743], [10.251, 6.264, 20.292], [2.944, 7.235, 15.224], [10.031, 4.134, 15.633], [6.158, 2.618, 17.305], [3.058, 0.554, 12.296], [6.124, 6.532, 17.6], [7.578, 8.313, 18.118], [9.391, 8.022, 15.846], [3.44, 4.999, 14.89], [7.752, 6.113, 19.5], [10.082, 0.255, 13.46], [0.384, 6.178, 16.435]]}, "structure_after_r2SCAN": {"cell_angstrom": [10.5, 10.5, 29.0], "elements": "O O O O O Si Si O O O O O O O Si O O Si O O O Si Si Si Si O O Si O O O Si O Si O O O O O O O Si O O O Si O Si O O Si Si O O Si O Si O O Si Si O O O Si O Si O O Si O Si O O O O Hf Hf O Hf Hf O O O O O O O O Hf O O Hf Hf O Hf O Hf Hf O O O Hf O Hf Hf O Hf O Hf O O O O Hf O Hf Hf O Hf O Hf O Hf O O O O O O O O O O O O O O O Hf Hf Hf O O O O O Nd O O O Nd O O Nd Nd O Nd O Nd Nd O Nd O", "tags": "00010000110000011110000101110100111110010010011010111110110100111001111021121221221111122221212221111121122211212212122211121112221211222121211211111111111111111111", "positions_angstrom": [[8.595, 2.858, 5.003], [7.49, 2.323, 7.313], [4.572, 2.184, 7.597], [4.585, 6.958, 10.712], [8.938, 7.068, 8.254], [7.246, 3.088, 5.904], [4.482, 1.883, 6.008], [7.182, 4.684, 6.186], [10.314, 2.044, 11.454], [3.299, 1.154, 9.456], [0.291, 10.341, 7.667], [3.583, 8.041, 5.551], [9.866, 8.601, 5.961], [5.073, 6.066, 6.115], [10.054, 2.414, 5.605], [10.369, 4.509, 11.408], [3.351, 5.046, 12.354], [4.891, 1.483, 9.007], [5.918, 2.283, 9.925], [5.875, 2.416, 5.324], [7.478, 7.368, 6.153], [3.532, 6.531, 6.155], [8.811, 2.454, 8.235], [2.42, 9.114, 14.645], [6.568, 6.095, 6.69], [9.036, 3.538, 9.394], [3.051, 9.208, 10.377], [6.227, 3.047, 11.37], [2.935, 6.519, 7.676], [3.314, 4.785, 9.79], [10.207, 0.818, 5.267], [3.209, 9.513, 6.138], [5.628, 4.534, 11.077], [10.196, 8.741, 11.422], [0.965, 9.74, 11.748], [5.49, 2.266, 12.534], [8.931, 1.106, 9.12], [2.65, 5.409, 5.341], [6.499, 6.269, 8.31], [5.212, 10.372, 8.905], [4.184, 0.282, 5.763], [2.167, 3.931, 5.882], [0.897, 5.683, 9.291], [8.343, 9.506, 7.78], [10.048, 2.59, 7.215], [7.718, 6.76, 9.311], [7.856, 3.155, 11.649], [9.527, 10.202, 8.677], [8.662, 5.876, 10.288], [0.786, 3.398, 5.179], [4.254, 5.411, 11.064], [2.595, 9.81, 11.833], [9.795, 9.257, 9.938], [3.133, 8.947, 13.099], [10.287, 5.871, 10.48], [2.064, 4.099, 7.517], [3.608, 10.02, 9.122], [5.558, 9.342, 11.824], [1.741, 9.798, 5.543], [9.341, 3.244, 10.988], [8.673, 8.107, 6.985], [3.147, 9.31, 7.741], [0.192, 7.196, 11.308], [6.181, 6.866, 12.628], [6.456, 6.749, 14.218], [3.262, 2.797, 5.478], [2.335, 5.307, 8.587], [7.027, 7.843, 10.264], [7.986, 6.279, 14.408], [5.827, 7.839, 11.385], [9.156, 9.039, 12.592], [0.245, 10.005, 6.077], [2.978, 3.554, 23.276], [2.909, 10.688, 15.026], [1.179, 8.597, 18.035], [0.537, 3.553, 23.336], [7.968, 1.862, 19.209], [1.686, 5.302, 22.911], [8.186, 8.802, 21.322], [0.066, 10.448, 17.944], [-0.902, 7.052, 21.812], [8.227, 10.558, 23.272], [4.118, 10.581, 19.753], [4.216, 1.709, 17.688], [1.187, 4.059, 16.199], [9.416, 3.567, 19.724], [6.939, 3.608, 18.907], [8.226, 3.557, 23.274], [5.785, 3.555, 23.329], [1.685, 1.802, 22.91], [5.466, 1.805, 21.511], [9.279, 5.1, 17.576], [6.932, 5.304, 22.903], [3.078, 5.195, 19.158], [0.537, 10.551, 23.335], [-0.9, 3.554, 21.806], [8.189, 1.811, 21.318], [0.304, 3.595, 18.043], [2.854, 1.809, 19.168], [6.829, 10.632, 19.603], [-0.458, 2.35, 14.922], [4.17, 3.538, 19.678], [1.686, 8.801, 22.912], [3.754, 7.118, 19.564], [-0.052, 6.982, 17.757], [4.348, 7.055, 21.802], [5.462, 5.305, 21.512], [6.933, 8.804, 22.904], [6.382, 8.225, 14.94], [2.045, 2.219, 15.485], [2.938, 1.805, 21.324], [1.391, 1.715, 17.434], [5.786, 7.055, 23.328], [2.979, 10.557, 23.282], [7.841, 8.694, 19.116], [2.937, 8.808, 21.325], [2.791, 8.97, 19.208], [6.935, 1.805, 22.902], [0.214, 1.804, 21.52], [-0.899, 10.552, 21.805], [3.928, 9.276, 17.627], [8.042, 5.258, 19.237], [1.604, 10.667, 19.372], [4.348, 3.554, 21.803], [5.338, 5.824, 14.979], [4.013, 5.325, 17.369], [9.338, 10.488, 19.534], [0.212, 5.305, 21.525], [0.539, 7.052, 23.342], [2.982, 7.055, 23.278], [-0.794, 10.531, 16.072], [5.787, 10.555, 23.33], [1.264, 5.67, 18.439], [3.776, 3.119, 15.466], [8.183, 5.31, 21.319], [2.935, 5.308, 21.322], [8.227, 7.054, 23.283], [6.854, 1.393, 17.32], [0.214, 8.799, 21.523], [5.429, 10.62, 18.148], [4.348, 10.555, 21.806], [8.321, 1.586, 15.86], [1.821, 3.072, 13.683], [5.464, 8.806, 21.513], [9.153, 8.625, 17.597], [7.741, 11.063, 14.23], [7.594, 3.459, 15.709], [2.202, 2.965, 11.622], [1.718, 3.46, 19.38], [0.825, 9.212, 14.425], [9.396, 1.985, 17.756], [5.255, 0.227, 13.497], [9.335, 7.013, 19.636], [3.068, 7.813, 15.398], [9.435, 4.688, 15.149], [5.531, 3.534, 16.93], [3.031, 0.829, 12.131], [5.049, 7.437, 16.882], [6.555, 9.056, 17.597], [8.975, 8.471, 15.041], [3.003, 5.253, 14.809], [6.848, 6.802, 18.79], [10.098, 0.598, 13.368], [-0.125, 6.792, 15.789]]}, "notes_on_the_results": {"known_limit": "Where our DFT code holds a lanthanide's 4f shell in the core, it uses pslibrary's PAW files with an added f projector. That projector was set by agreement with VASP, so a repeat in VASP isn't wholly independent. "}, "run_times": ["melt and quench of 2 cells with the learned potential PET-MAD, 64 runs (164 atoms): 2,869 to 5,592 s each on 4 vCPUs (AMD EPYC, Intel Xeon).", "r²SCAN relaxation in our DFT code, 127 runs (164 atoms): 146 to 1,504 s each on 16 vCPUs (AMD EPYC, Intel Xeon).", "HSE06 single point in our DFT code, 4 runs (164 atoms): 504 to 680 s each on 16 vCPUs (AMD EPYC, Intel Xeon)."]}